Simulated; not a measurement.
{"formula": "Sc3Ni2", "space_group": "R-3", "property": "orbital make-up of the electronic states", "method": {"name": "r²SCAN, with Löwdin's projections of the states", "program": "our DFT code", "known_error": "In our tests on 61 crystals, our DFT code and VASP agreed within 0.05 eV on a centre and 1 point on a share nine times in ten, but another choice of orbitals often changes a share by 10 to 60% of itself, and typically moves a centre by 0.1 eV, or by 0.3 for an early metal's d and 0.7 for a metal's p."}, "notes": ["Our DFT code projects the states on free atoms' orbitals, made orthogonal by Löwdin's method, and our own script averages over energy, so counts and shares are approximate.", "A shell's centre is the mean energy of the middle 80% of its filled states, over all its element's atoms, and its marks are the means around their 10% and 90% points. Its count includes its share of the bonds, so a formally empty shell has one too.", "Energies are from the Fermi level, and states are counted down to −12 eV, or −17 for Sc 3d. A shell may have gaps between its marks, so its centre is a mean and needn't be a level. Weight in a distant band can pull a mark far out, and the centre too.", "Densities of states are of both spins, and are converged to about 5%, except beside narrow peaks and in dips. Those at the Fermi level are averaged over about 0.1 eV, so beside a steep edge they take in its tail.", "The rest of the states lies in shells that aren't named, such as most elements' outer s, or in no orbital, as between the atoms. Most metals' empty p shells aren't projected on, so their neighbours' counts and shares take in part of that weight.", "The d shell of Sc is wide enough to take in part of the neighbours' states, so its weight in the filled states and at the Fermi level can be too high."], "values": {"filled_shells": {"Sc 3d": {"electrons_per_atom": 1.8, "centre_eV": -1.76, "lower_mark_eV": -3.3, "upper_mark_eV": -0.1}, "Ni 3d": {"electrons_per_atom": 8.9, "centre_eV": -2.19, "lower_mark_eV": -2.9, "upper_mark_eV": -1.4}}, "states_at_the_fermi_level_per_eV_per_atom": 1.22, "mean_states_per_eV_per_atom_in_ranges_from_the_fermi_level": {"−1.5 to 0 eV": 0.71, "−0.3 to 0 eV": 1.09, "0 to 0.3 eV": 1.1, "0 to 1.5 eV": 1.23}, "shares_at_the_fermi_level_percent": {"Sc 3d": 64, "Ni 3d": 12, "the rest": 23}, "states_at_the_fermi_level_per_eV_per_atom_of_its_element": {"Sc 3d": 1.31, "Ni 3d": 0.38}}, "structure": {"cell": {"a": 7.954, "c": 14.798}, "sites": [["Sc", "3a", 0, 0, 0], ["Sc", "6c", 0, 0, 0.2087], ["Sc", "18f", 0.0137, 0.2513, 0.5928], ["Ni", "18f", 0.0205, 0.6081, 0.5645]], "relaxed_in": "r²SCAN", "starting_structure": "a calculated one from the Open Quantum Materials Database"}, "ground_state": {"method": "r²SCAN", "program": "our DFT code", "energy_above_hull_meV_per_atom": 36, "magnetic_order": "none"}, "notes_on_the_results": {"notes": ["Within 1.5 eV of the Fermi level the density of states, per eV and atom and averaged over about 0.1 eV, is highest (1.79) at +0.95 eV. Within 1.5 eV of the Fermi level it is lowest (0.44) at −0.70 eV."]}, "run_times": {"this_property": ["Our DFT code, r²SCAN single point with density of states (15 atoms, 6×6×6 k-mesh, 11×11×11 k-mesh for the density of states): 52 s on 16 vCPUs (AMD EPYC)."]}}